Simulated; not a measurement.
{"formula": "Sm2MnGa6", "space_group": "Fm-3m", "property": "orbital make-up of the electronic states", "method": {"name": "r²SCAN, with Löwdin's projections of the states", "program": "our DFT code", "known_error": "In our tests on 61 crystals, our DFT code and VASP agreed within 0.05 eV on a centre and 1 point on a share nine times in ten, but another choice of orbitals often changes a share by 10 to 60% of itself, and typically moves a centre by 0.1 eV, or by 0.3 for an early metal's d and 0.7 for a metal's p."}, "notes": ["Our DFT code projects the states on free atoms' orbitals, made orthogonal by Löwdin's method, and our own script averages over energy, so counts and shares are approximate.", "A shell's centre is the mean energy of the middle 80% of its filled states, over all its element's atoms, and its marks are the means around their 10% and 90% points. Its count includes its share of the bonds, so a formally empty shell has one too.", "Energies are from the Fermi level, and states are counted down to −12 eV, or −17 for Sm 5d, Ga 4s and Ga 4p. A shell may have gaps between its marks, so its centre is a mean and needn't be a level. Weight in a distant band can pull a mark far out, and the centre too.", "Densities of states are of both spins, and are converged to about 5%, except beside narrow peaks and in dips. Those at the Fermi level are averaged over about 0.1 eV, so beside a steep edge they take in its tail.", "The rest of the states lies in shells that aren't named, such as most elements' outer s, or in no orbital, as between the atoms. Most metals' empty p shells aren't projected on, so their neighbours' counts and shares take in part of that weight.", "The d shell of Sm is wide enough to take in part of the neighbours' states, so its weight in the filled states and at the Fermi level can be too high.", "The remaining notes are on the crystal's structure and ground state.", "Sm is calculated as trivalent, with its 4f electrons held in the core, so their moment and levels are left out. Its PAW file is pslibrary's, regenerated with an added f projector that was set by agreement with VASP.", "r²SCAN can give a metal moments that are too large, or that the real one lacks, and can choose the wrong order."], "structure": {"cell": {"a": 8.806}, "sites": [["Sm", "8c", 0.25, 0.25, 0.25], ["Mn", "4a", 0, 0, 0], ["Ga", "24e", 0.2842, 0, 0]], "relaxed_in": "r²SCAN", "starting_structure": "a calculated one from the Materials Project"}, "values": {"filled_shells": {"Sm 5d": {"electrons_per_atom": 2.3, "centre_eV": -2.61, "lower_mark_eV": -6.7, "upper_mark_eV": -0.6}, "Mn 3d": {"electrons_per_atom": 5.7, "centre_eV": -2.6, "lower_mark_eV": -3.8, "upper_mark_eV": -0.9}, "Ga 4s": {"electrons_per_atom": 1.1, "centre_eV": -6.41, "lower_mark_eV": -10.1, "upper_mark_eV": -3.0}, "Ga 4p": {"electrons_per_atom": 2.1, "centre_eV": -3.17, "lower_mark_eV": -7.9, "upper_mark_eV": -0.9}}, "states_at_the_fermi_level_per_eV_per_atom": 0.25, "mean_states_per_eV_per_atom_in_ranges_from_the_fermi_level": {"−1.5 to 0 eV": 0.45, "−0.3 to 0 eV": 0.26, "0 to 0.3 eV": 0.24, "0 to 1.5 eV": 0.35}, "shares_at_the_fermi_level_percent": {"Ga 4p": 41, "Sm 5d": 33, "Mn 3d": 17, "Ga 4s": 7, "the rest": 4}, "states_at_the_fermi_level_per_eV_per_atom_of_its_element": {"Sm 5d": 0.36, "Mn 3d": 0.36, "Ga 4s": 0.024, "Ga 4p": 0.15}}, "ground_state": {"method": "r²SCAN", "program": "our DFT code", "energy_above_hull_meV_per_atom": 0, "magnetic_order_without_4f_moments": "ferromagnetic"}, "notes_on_the_results": {"notes": ["Within 1.5 eV of the Fermi level the density of states, per eV and atom and averaged over about 0.1 eV, is highest (0.79) at −1.40 eV. It stays above half of that from −2.73 to −0.63 eV. Within 1.5 eV of the Fermi level it is lowest (0.24) at +0.15 eV."]}, "run_times": {"this_property": ["Our DFT code, r²SCAN single point with density of states (9 atoms, 7×7×7 k-mesh, 13×13×13 k-mesh for the density of states, spin-polarised): 14 s on 16 vCPUs (AMD EPYC)."]}}